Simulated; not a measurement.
{"conductor": "Cu (fcc)", "boundary": "Σ11 (332)[1-10] symmetric tilt boundary", "disorientation_deg": 50.5, "guest": "Ti", "series": ["The resistance that guests add to the Σ11 (332)[1-10] symmetric tilt boundary of Cu (fcc)", "The resistance that Ti adds to conductors' grain boundaries"], "method": "Landauer transmission at zero bias between two semi-infinite perfect crystals, from plane-wave PAW DFT in our DFT code, in r²SCAN, PBEsol and LAK (the meta-GGA of Lebeda, Aschebrock and Kümmel), all on one structure. The junction's potential comes from a slab of 142 atoms, with about 15 Å or more of each crystal, k-points that span 38 Å or more, a Gaussian smearing of 0.1 eV and no search for lower electronic states. Each crystal's potential comes from a bulk run of its own. The plane waves fade out smoothly around 450 eV in r²SCAN, 360 eV in PBEsol and 570 eV in LAK. The conductance per area, G, is averaged over the electrons' energies at 300 K, with the atoms at rest, and is summed over 732 inequivalent k-points in r²SCAN, which the program refined. With G₁ and G₂ the perfect crystals' ballistic conductances, the specific resistance is 1/G − (1/G₁ + 1/G₂)/2, a formula that takes the arriving electrons' directions to be randomised. 1 fΩ m² is 10⁻¹⁵ Ω m². Those sizes and methods are of the cell with 3.34 guests per nm². The clean boundary has the same cutoffs, in its own repeat.", "structure_found_by": "The clean boundary is flat, ordered and at 0 K. 1,352 trials on interatomic potentials, ranked by the learned potential PET-MAD, proposed its forms. r²SCAN relaxed the best in a periodic bicrystal, whose boundaries are about 12 Å apart, and this is the lowest that ended soundly, or the simplest that ties with it. It was then set between two perfect crystals at r²SCAN's lattice, which were held at the offset of that bicrystal's grains, and r²SCAN relaxed the 25 Å between them again, in a slab with about 7 Å or more of each. At 0.83 guests per nm², a learned potential proposed the guest's sites, r²SCAN relaxed 6 of them, and the lowest sound one was taken. Each denser cell starts from that site in a smaller repeat, with no new search, so it needn't be the lowest form at its coverage, and whether it would form wasn't calculated. Every cell was relaxed as a bicrystal with guests at one of its two boundaries, whose grains could part and slide, and then between perfect crystals as the clean one was. The guests are an ordered array, and not a random one. The dilute guest had no moment over 0.1 μB, so no cell has spin.", "tests": "On 15 ordered grain boundaries in 11 conductors, 25 Å of each crystal in the slab changed the resistance by at most 0.5%. Relaxing a region about 10 Å thicker around each of those boundaries changed its resistance by at most 2%. As a second code, SIESTA with TBtrans repeated 200 of our smaller ordered boundaries in PBEsol, on the same structures and by the same formula. Of those, 95 had a guest, and 183 were drawn at random. It gave no result on 2 more. Our DFT code's whole resistance differed from SIESTA's by a median 1.3%, and by at most 20%. In seven null tests, in which the guest was the host's own atom in a shaken supercell, the resistance came within 1.5% of the clean boundary's, and our margin for a real change is twice that. Without the refined run, what the guests add in the main method moved by a median 0.2% of the clean boundary's resistance, and by at most 3%, in 51 cells of 19 cases. A null test at copper's coherent twin was then 3.6% off, so without that run the margin is 7% at a boundary that reflects under a tenth.", "lab_check": "We found no usable measurement of what a known amount of an impurity adds to a boundary's resistance. On elemental metals' clean boundaries this method missed its lab check, as in earlier studies, since real polycrystals resisted up to several times as much.", "the_dilute_site": {"about": "In r²SCAN, PBEsol and RPBE, on r²SCAN's structures, scaled to each method's lattice, at a fixed length and at 0 K. A negative energy favours the boundary over the guest's lowest site in the bulk. In 20 tests, twice the area moved such an energy by about 0.04 eV on average (3 to 6% of the mean size), and by 0.2 eV at most. The lab check above isn't of these energies.", "sort": "in place of Cu", "distance_from_the_boundary's_plane_A": 1.41, "segregation_energy_eV": {"r²SCAN": -0.31, "PBEsol": -0.32, "RPBE": -0.23}}, "by_coverage": [{"guests_per_nm2": 0.83, "guests'_spacing_along_their_rows_and_between_those_A": [10.1, 11.9], "doubts": ["Some of these results are doubtful; see the notes after them."], "results": {"r²SCAN": {"specific_resistance_fOhm_m2": 0.284, "conductance_per_fOhm_m2": 0.8503, "perfect_crystal's_ballistic_conductance_per_fOhm_m2": 1.12, "percent_of_channels_reflected": 24.2, "program's_estimate_of_the_k_sum's_error_in_the_conductance_percent": 0.6}, "PBEsol": {"specific_resistance_fOhm_m2": 0.284, "conductance_per_fOhm_m2": 0.8505, "perfect_crystal's_ballistic_conductance_per_fOhm_m2": 1.12, "percent_of_channels_reflected": 24.2, "program's_estimate_of_the_k_sum's_error_in_the_conductance_percent": 0.6}, "LAK": {"specific_resistance_fOhm_m2": 0.287, "conductance_per_fOhm_m2": 0.8475, "perfect_crystal's_ballistic_conductance_per_fOhm_m2": 1.12, "percent_of_channels_reflected": 24.3, "program's_estimate_of_the_k_sum's_error_in_the_conductance_percent": 0.5}}, "clean_boundary's_specific_resistance_fOhm_m2": {"r²SCAN": 0.183, "PBEsol": 0.182, "LAK": 0.187}, "added_resistance_fOhm_m2": {"r²SCAN": 0.102, "PBEsol": 0.103, "LAK": 0.101}, "added_as_percent_of_the_clean": {"r²SCAN": 56, "PBEsol": 56, "LAK": 54}, "agreement": "All 3 methods with a value have it raise the resistance, by 54% to 56%.", "in_r²SCAN": {"guest's_neighbours_within_1.25_times_its_shortest_bonds_A": {"Cu": [2.54, 2.54, 2.57, 2.57, 2.62, 2.62, 2.68, 2.68, 2.8, 2.8, 2.85, 2.88, 3.03]}, "widening_over_the_clean_boundary_A": 0.03, "grains'_slide_from_the_start_A": 0.02, "largest_change_in_a_distance_under_3.5_A_from_the_start_A": 0.03, "guest's_Bader_charge_e": 1.41}, "notes_on_the_results": {"doubts": ["In r²SCAN and PBEsol and LAK this cell or the clean one lacks the second, refined self-consistent run, so their difference is less sure."]}}, {"guests_per_nm2": 3.34, "guests'_spacing_along_their_rows_and_between_those_A": [2.5, 11.8], "doubts": ["Some of these results are doubtful; see the notes after them."], "results": {"r²SCAN": {"specific_resistance_fOhm_m2": 0.413, "conductance_per_fOhm_m2": 0.7667, "perfect_crystal's_ballistic_conductance_per_fOhm_m2": 1.12, "percent_of_channels_reflected": 31.7, "program's_estimate_of_the_k_sum's_error_in_the_conductance_percent": 0.7}, "PBEsol": {"specific_resistance_fOhm_m2": 0.416, "conductance_per_fOhm_m2": 0.765, "perfect_crystal's_ballistic_conductance_per_fOhm_m2": 1.12, "percent_of_channels_reflected": 31.9, "program's_estimate_of_the_k_sum's_error_in_the_conductance_percent": 0.7}, "LAK": {"specific_resistance_fOhm_m2": 0.419, "conductance_per_fOhm_m2": 0.763, "perfect_crystal's_ballistic_conductance_per_fOhm_m2": 1.12, "percent_of_channels_reflected": 31.9, "program's_estimate_of_the_k_sum's_error_in_the_conductance_percent": 0.6}}, "clean_boundary's_specific_resistance_fOhm_m2": {"r²SCAN": 0.183, "PBEsol": 0.182, "LAK": 0.187}, "added_resistance_fOhm_m2": {"r²SCAN": 0.231, "PBEsol": 0.235, "LAK": 0.232}, "added_as_percent_of_the_clean": {"r²SCAN": 126, "PBEsol": 129, "LAK": 124}, "agreement": "All 3 methods with a value have it raise the resistance, by 124% to 129%.", "in_r²SCAN": {"guest's_neighbours_within_1.25_times_its_shortest_bonds_A": {"Ti": [2.53, 2.53], "Cu": [2.64, 2.64, 2.71, 2.71, 2.72, 2.72, 2.8, 2.8, 2.84, 2.89, 3.01]}, "widening_over_the_clean_boundary_A": 0.09, "grains'_slide_from_the_start_A": 0.15, "largest_change_in_a_distance_under_3.5_A_from_the_start_A": 0.16, "guest's_Bader_charge_e": 1.1}, "notes_on_the_results": {"doubts": ["In r²SCAN and PBEsol and LAK this cell or the clean one lacks the second, refined self-consistent run, so their difference is less sure."]}}], "the_boundary": {"about": "In r²SCAN, for the clean boundary in the periodic bicrystal. A bond joins atoms within 3.05 Å. An atom is disturbed if its neighbours lie, as a root mean square, over a tenth of the shortest bond from their places in either grain.", "lattice_constants_A": [3.576, 3.576, 3.576], "energy_J_m2": 0.771, "excess_volume_A3_per_A2": 0.24, "repeat's_area_A2": 30.0, "the_boundary's_plane_is": "a glide plane", "disturbed_atoms_per_nm2": 40.0, "net_bonds_missing_per_nm2": 13.3, "shortest_distances_A": {"bicrystal": {"Cu–Cu": 2.35}, "bulk": {"Cu–Cu": 2.53}}}, "structure_at_3.34_guests_per_nm2": {"guest's_place_among_the_atoms_between_counted_from_0": 27, "repeat_in_the_plane_A": [[2.5284, 0.0, 0.0], [0.0, 11.8591, 0.0]], "lower_crystal": {"fills_the_heights_below_A": -0.263, "vectors_A": [[-2.5284, 0.0, 0.0], [0.0, -11.8591, 0.0], [1.2642, 2.1562, 0.3812]], "atoms_A": [["Cu", 0.001, 8.88, 6.026]]}, "atoms_between_A": [["Cu", 0.001, 9.956, -0.075], ["Cu", 1.266, 0.247, 0.31], ["Cu", 0.001, 2.4, 0.69], ["Cu", 1.266, 4.56, 1.063], ["Cu", 0.001, 6.721, 1.447], ["Cu", 1.266, 8.877, 1.831], ["Cu", 0.001, 11.025, 2.226], ["Cu", 1.266, 1.313, 2.606], ["Cu", 0.001, 3.473, 2.966], ["Cu", 1.266, 5.64, 3.34], ["Cu", 0.001, 7.8, 3.733], ["Cu", 1.266, 9.946, 4.131], ["Cu", 0.001, 0.225, 4.528], ["Cu", 1.266, 2.385, 4.878], ["Cu", 0.002, 4.551, 5.227], ["Cu", 1.266, 6.724, 5.623], ["Cu", 0.001, 8.885, 6.038], ["Cu", 1.265, 10.998, 6.467], ["Cu", 0.001, 1.295, 6.8], ["Cu", 1.266, 3.456, 7.135], ["Cu", 0.002, 5.598, 7.48], ["Cu", 1.266, 7.831, 7.913], ["Cu", 0.001, 9.93, 8.46], ["Cu", 1.265, 0.252, 8.732], ["Cu", 0.001, 2.406, 9.049], ["Cu", 1.266, 4.484, 9.449], ["Cu", 0.002, 6.65, 9.649], ["Ti", 1.266, 8.732, 10.655], ["Cu", 0.001, 11.144, 10.665], ["Cu", 1.266, 1.582, 10.991], ["Cu", 0.002, 3.655, 11.557], ["Cu", 1.266, 5.852, 11.542], ["Cu", 1.265, 11.81, 12.689], ["Cu", 0.001, 9.671, 12.86], ["Cu", 1.266, 7.548, 13.235], ["Cu", 0.002, 5.293, 13.588], ["Cu", 1.266, 3.084, 13.743], ["Cu", 0.001, 1.043, 14.458], ["Cu", 1.266, 10.706, 14.856], ["Cu", 0.001, 8.552, 15.166], ["Cu", 1.266, 6.365, 15.495], ["Cu", 0.001, 4.169, 15.797], ["Cu", 1.265, 2.083, 16.296], ["Cu", 0.001, 11.779, 16.729], ["Cu", 1.266, 9.6, 17.087], ["Cu", 0.001, 7.43, 17.414], ["Cu", 1.265, 5.259, 17.747], ["Cu", 0.001, 3.138, 18.18], ["Cu", 1.265, 0.99, 18.6], ["Cu", 0.001, 10.676, 18.981], ["Cu", 1.265, 8.504, 19.338], ["Cu", 0.001, 6.34, 19.681], ["Cu", 1.265, 4.199, 20.084], ["Cu", 0.001, 2.052, 20.49], ["Cu", 1.265, 11.748, 20.874], ["Cu", 0.001, 9.58, 21.247], ["Cu", 1.265, 7.415, 21.607], ["Cu", 0.001, 5.268, 21.991], ["Cu", 1.265, 3.118, 22.388], ["Cu", 0.001, 0.957, 22.771], ["Cu", 1.265, 10.653, 23.15], ["Cu", 0.001, 8.491, 23.524], ["Cu", 1.265, 6.337, 23.906], ["Cu", 0.0, 4.183, 24.291]], "upper_crystal": {"fills_the_heights_above_A": 24.479, "vectors_A": [[2.5284, 0.0, 0.0], [0.0, 11.8591, 0.0], [-1.2642, -2.1562, 0.3812]], "atoms_A": [["Cu", 0.0, 3.1, 18.19]]}}, "run_times": ["r²SCAN relaxation between two leads, in our DFT code (100 atoms): 18 s on one H200.", "r²SCAN relaxation of a bicrystal and its third vector, in our DFT code, 2 runs (248 atoms): 211 to 337 s each on 32 vCPUs (AMD EPYC, Intel Xeon).", "r²SCAN relaxation between two leads, in our DFT code, in which at least one calculation stopped for want of memory: 1,921 s on 32 vCPUs (Intel Xeon).", "r²SCAN relaxation between two leads, in our DFT code, 2 runs (100 to 400 atoms): 260 to 1,747 s each on 32 vCPUs (AMD EPYC, Intel Xeon).", "r²SCAN transmission in our DFT code (568 atoms): 967 s on one H100.", "PBEsol transmission in our DFT code (568 atoms): 919 s on one H100.", "LAK transmission in our DFT code (568 atoms): 2,892 s on one H100.", "r²SCAN transmission in our DFT code, 2 runs (142 atoms): 569 to 4,778 s each on 32 vCPUs (AMD EPYC, Intel Xeon).", "PBEsol transmission in our DFT code, 2 runs (142 atoms): 1,236 to 1,317 s each on 32 vCPUs (AMD EPYC, Intel Xeon).", "LAK transmission in our DFT code, 2 runs (142 atoms): 1,920 to 3,626 s each on 32 vCPUs (Intel Xeon).", "r²SCAN relaxation of a bicrystal and its third vector, in our DFT code, 2 runs (62 atoms): 63 to 107 s each on 16 vCPUs (AMD EPYC, Intel Xeon Platinum 8375C)."]}